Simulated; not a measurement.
{"material": "amorphous SiO₂/largely crystalline HfO₂ with an oxide layer of 75% Al and 25% B", "family": "dipole layers between amorphous silica and largely crystalline hafnia", "design": {"dopant": "Al", "codopant": "B", "share": 25}, "added_cations_1e14_per_cm2": {"Al": 5.44, "B": 1.81}, "method": "Learned potentials made this structure. NEP89 quenched the two films, and PET-MAD relaxed them, and then, with every mass set to 25 u, melted the middle of the stack at 5000 K, held it at 3200 K for 4.5 ps, cooled it to 1400 K in 9 ps and then to 100 K, and relaxed it. r²SCAN at 500 eV (PAW, Γ point, dipole correction) then relaxed it for up to 12 steps, towards 0.12 eV/Å. Atoms tagged 0 stayed where the potentials put them, and those tagged 2 moved as one body. The undoped stacks' and crystalline oxides' values were calculated beforehand in the DFT code, with the same PAW files. A threshold shift is the vacuum step of a blank, which is the same stack with a layer of HfO₂, less this stack's.", "check_against_measurements": "This method missed its check: for six elements, differences between mean shifts were 0.32 V off, where 0.25 was allowed and predicting no change gives 0.44. That supports a large change's direction, and not its size. The other quantities are unchecked. Measured with Al alone, in other stacks: +40 mV for each 10¹⁴/cm² (Suarez-Segovia et al., IEEE Electron Device Letters), and +0.12 V for 0.56 nm of its oxide (Zheng et al., IEEE Transactions on Electron Devices, 2022). No measured shift was compared for B.", "limits": "There is no silicon channel, gate metal or fixed charge, and the layer was put at the interface by hand. The potentials have no explicit long-range electrostatics. PET-MAD's energies favour large dipoles more than r²SCAN's do, so it probably exaggerates differences between layers. The slab's free faces can set its gap. The melt's height is fixed by an assumed volume for each oxide, which the added thickness mostly repeats.", "note": "This is one small glass. Its step scatters from glass to glass by 0.6 to 1.2 V, depending on the layer, so only the mean of many is a prediction. A state's shares are as the DFT code divides it among the atoms, and another division would give other shares.", "zero_of_the_shifts": "The blank only adds HfO₂ to HfO₂, which should shift nothing, yet its vacuum step lies 0.26 ± 0.05 V from that of the stack with no layer, for an unknown cause. So the zero of these shifts is unsure by about that much, and those from the blank were mostly more negative than the measured ones.", "threshold_shift_of_all_cells_V": {"mean": 0.13, "standard_error": 0.077, "cells": 128, "mean_from_the_stack_with_no_layer": 0.394}, "r2SCAN": {"vacuum_step_hafnia_less_silica_eV": -1.542, "slab_gap_eV": 4.1, "highest_filled_state_shares": {"Si": 0.02, "O": 0.95, "Hf": 0.0, "B": 0.02, "Al": 0.01}, "lowest_empty_state_shares": {"Si": 0.0, "O": 0.4, "Hf": 0.6, "B": 0.0, "Al": 0.0}, "threshold_shift_V": 0.301, "largest_force_left_eV_per_angstrom": 0.111, "dopants": {"Al": {"effective_coordination_number": 4.03, "oxygen_bond_angstrom": 1.77, "share_of_its_oxygens_on_Si": 0.48, "share_of_its_oxygens_on_Hf": 0.52}, "B": {"effective_coordination_number": 2.92, "oxygen_bond_angstrom": 1.377, "share_of_its_oxygens_on_Si": 0.67, "share_of_its_oxygens_on_Hf": 0.17}}, "Si_O_Si_bridges": 38, "oxygens_on_one_Si": 20, "O_O_bonds": 0}, "structure_from_the_learned_potentials": {"cell_angstrom": [10.5, 10.5, 29.0], "elements": "Si Si O O O O Si Si O Si Si Si O O Si O O O O O Si Si Si O Si Si O O Si Si O Si O O O O O Si Si O O O O O O O O O O O Si O Si O O O Si O O O Si O O O O O O O O Si Si O O O O O Hf Hf Hf O O O Hf O O O O O Hf O Hf O Hf O O O O Hf O O Hf O Hf Hf Hf O O Hf Hf O Hf O O O O O Hf O O O O O Hf Hf Hf O Hf O Hf O O O O O O Hf O O O O O Hf O Hf B B Al O O Al Al O O O O O Al Al O O O O O Al", "tags": "11101110100010000010101010011111000100001110011001001010010111100110010111211111121212222121212112221222111211222212111221212112221111222222112111111111111111111111", "positions_angstrom": [[0.347, 7.825, 10.895], [7.948, 1.236, 9.424], [2.458, 5.824, 9.781], [2.651, 1.291, 7.453], [0.911, 4.093, 17.774], [4.862, 8.552, 10.876], [2.821, 8.101, 17.414], [8.625, 1.405, 6.343], [8.426, 7.711, 13.837], [2.862, 2.906, 7.383], [1.826, 6.92, 8.736], [10.411, 3.842, 6.294], [0.061, 2.298, 15.488], [6.499, 3.457, 7.617], [7.624, 4.631, 7.661], [4.256, 3.054, 6.462], [7.015, 5.874, 6.837], [8.949, 10.359, 5.921], [6.772, 9.319, 12.591], [7.37, 8.236, 5.795], [9.765, 0.203, 11.822], [3.783, 0.12, 7.49], [3.568, 4.648, 9.995], [3.461, 9.398, 6.459], [6.136, 8.091, 11.732], [7.291, 8.768, 9.001], [8.755, 1.414, 7.987], [8.915, 10.448, 13.192], [5.455, 3.089, 13.267], [6.584, 4.015, 10.556], [0.344, 1.327, 12.151], [2.737, 3.973, 12.973], [2.096, 7.242, 5.59], [6.136, 8.044, 8.111], [7.091, 1.838, 5.857], [3.912, 3.06, 13.649], [9.135, 4.276, 7.206], [0.604, 6.722, 6.077], [6.324, 7.329, 6.648], [3.176, 3.6, 8.842], [2.164, 8.569, 13.812], [0.929, 6.972, 12.091], [7.176, 2.58, 9.9], [7.843, 4.937, 9.224], [9.776, 2.42, 5.712], [7.287, 7.808, 10.406], [1.359, 8.15, 9.649], [1.421, 3.504, 6.877], [3.222, 7.095, 7.913], [5.765, 3.298, 11.755], [3.409, 7.758, 6.435], [8.639, 8.682, 8.042], [7.969, 9.248, 13.727], [4.869, 7.239, 5.926], [2.679, 9.999, 11.411], [10.0, 7.893, 5.812], [8.78, 8.806, 6.394], [9.744, 6.864, 10.232], [7.026, 10.352, 9.249], [5.233, 4.828, 9.904], [1.25, 8.62, 15.197], [6.088, 6.816, 12.65], [3.158, 4.054, 11.422], [5.224, 0.85, 7.266], [3.758, 9.966, 8.951], [7.801, 2.815, 15.768], [2.646, 5.392, 13.687], [0.204, 5.249, 5.457], [0.657, 6.54, 7.695], [4.037, 9.95, 10.582], [5.748, 2.313, 6.745], [8.949, 0.845, 10.601], [3.347, 3.627, 18.527], [6.141, 2.557, 19.858], [7.822, 2.496, 23.538], [6.642, 7.903, 17.865], [7.63, 6.074, 17.988], [5.084, 4.293, 19.391], [5.249, 7.854, 19.398], [6.137, 9.593, 19.948], [5.298, 2.585, 16.102], [2.572, 6.001, 23.531], [8.188, 9.311, 17.226], [10.264, 2.499, 23.481], [3.8, 8.782, 18.473], [7.824, 5.995, 23.533], [2.565, 9.5, 23.535], [10.218, 7.752, 21.524], [8.968, 7.748, 23.11], [0.125, 9.732, 15.291], [6.382, 9.496, 22.01], [3.868, 6.026, 19.499], [8.969, 0.745, 23.113], [0.93, 5.812, 19.845], [7.495, 4.243, 21.721], [7.489, 9.767, 15.241], [8.866, 2.156, 19.392], [3.716, 0.747, 23.111], [4.968, 0.746, 21.526], [7.497, 0.744, 21.724], [2.36, 5.58, 18.306], [4.968, 7.745, 21.524], [3.716, 7.749, 23.108], [3.718, 4.248, 23.112], [10.345, 0.651, 19.202], [6.091, 4.624, 17.698], [2.366, 9.133, 16.292], [1.132, 6.001, 22.004], [7.601, 5.855, 13.768], [6.341, 6.013, 19.8], [6.382, 5.995, 22.009], [7.496, 7.747, 21.722], [4.968, 4.246, 21.528], [10.219, 0.747, 21.525], [0.721, 9.442, 19.854], [10.265, 6.0, 23.478], [9.532, 3.868, 15.733], [3.35, 6.642, 16.913], [0.939, 2.496, 19.825], [2.246, 7.751, 21.716], [2.247, 0.75, 21.719], [1.456, 7.51, 18.158], [6.381, 2.493, 22.011], [6.576, 1.278, 15.627], [1.129, 9.501, 22.005], [8.915, 4.455, 17.614], [7.151, 0.846, 19.416], [10.26, 9.501, 23.48], [1.133, 2.499, 22.007], [2.571, 2.5, 23.536], [1.378, 1.145, 17.66], [6.782, 0.432, 17.494], [8.628, 9.864, 19.275], [8.957, 5.96, 19.589], [5.007, 9.496, 23.478], [8.969, 4.244, 23.108], [5.013, 2.496, 23.484], [5.014, 6.0, 23.484], [7.817, 9.496, 23.543], [2.247, 4.249, 21.721], [9.206, 7.635, 17.656], [9.908, 4.116, 19.359], [10.219, 4.245, 21.522], [10.332, 7.6, 19.386], [1.2, 1.776, 13.113], [5.183, 0.512, 12.756], [0.398, 0.749, 16.155], [7.581, 5.022, 11.569], [10.259, 9.247, 11.377], [2.766, 10.082, 13.144], [1.889, 2.672, 18.307], [9.57, 0.315, 17.278], [6.204, 4.215, 14.169], [5.023, 0.581, 11.385], [6.021, 1.498, 13.509], [7.351, 5.663, 15.829], [6.344, 4.075, 16.003], [8.253, 6.16, 10.403], [4.449, 10.269, 13.595], [9.262, 4.809, 14.06], [1.378, 3.132, 13.151], [1.889, 0.894, 13.89], [0.834, 7.069, 15.17], [1.649, 6.766, 13.598]]}, "structure_after_r2SCAN": {"cell_angstrom": [10.5, 10.5, 29.0], "elements": "Si Si O O O O Si Si O Si Si Si O O Si O O O O O Si Si Si O Si Si O O Si Si O Si O O O O O Si Si O O O O O O O O O O O Si O Si O O O Si O O O Si O O O O O O O O Si Si O O O O O Hf Hf Hf O O O Hf O O O O O Hf O Hf O Hf O O O O Hf O O Hf O Hf Hf Hf O O Hf Hf O Hf O O O O O Hf O O O O O Hf Hf Hf O Hf O Hf O O O O O O Hf O O O O O Hf O Hf B B Al O O Al Al O O O O O Al Al O O O O O Al", "tags": "11101110100010000010101010011111000100001110011001001010010111100110010111211111121212222121212112221222111211222212111221212112221111222222112111111111111111111111", "positions_angstrom": [[0.347, 7.796, 10.901], [7.972, 1.216, 9.425], [2.458, 5.823, 9.774], [2.651, 1.291, 7.453], [0.736, 3.898, 17.709], [4.764, 8.475, 10.856], [2.618, 7.921, 17.372], [8.625, 1.405, 6.343], [8.327, 7.61, 13.788], [2.862, 2.906, 7.383], [1.826, 6.92, 8.736], [10.411, 3.842, 6.294], [-0.143, 2.099, 15.414], [6.499, 3.457, 7.617], [7.624, 4.631, 7.661], [4.256, 3.054, 6.462], [7.015, 5.874, 6.837], [8.949, 10.359, 5.921], [6.64, 9.221, 12.592], [7.37, 8.236, 5.795], [9.716, 0.144, 11.857], [3.783, 0.12, 7.49], [3.556, 4.641, 9.997], [3.461, 9.398, 6.459], [6.042, 8.001, 11.696], [7.291, 8.768, 9.001], [8.755, 1.414, 7.987], [8.768, 10.365, 13.151], [5.415, 2.985, 13.196], [6.578, 3.99, 10.536], [0.242, 1.286, 12.271], [2.71, 3.898, 12.954], [2.096, 7.242, 5.59], [6.136, 8.044, 8.111], [7.091, 1.838, 5.857], [3.868, 2.918, 13.549], [9.135, 4.276, 7.206], [0.604, 6.722, 6.077], [6.324, 7.329, 6.648], [3.176, 3.6, 8.842], [2.149, 8.479, 13.79], [0.977, 6.874, 12.02], [7.216, 2.566, 9.895], [7.843, 4.937, 9.224], [9.776, 2.42, 5.712], [7.24, 7.79, 10.404], [1.342, 8.147, 9.646], [1.421, 3.504, 6.877], [3.222, 7.095, 7.913], [5.745, 3.227, 11.698], [3.409, 7.758, 6.435], [8.639, 8.682, 8.042], [7.86, 9.148, 13.699], [4.869, 7.239, 5.926], [2.64, 9.988, 11.427], [10.0, 7.893, 5.812], [8.78, 8.806, 6.394], [9.694, 6.894, 10.244], [7.026, 10.352, 9.249], [5.223, 4.819, 9.917], [1.124, 8.501, 15.101], [5.986, 6.709, 12.592], [3.095, 4.021, 11.399], [5.224, 0.85, 7.266], [3.758, 9.966, 8.951], [7.613, 2.652, 15.74], [2.678, 5.31, 13.693], [0.204, 5.249, 5.457], [0.657, 6.54, 7.695], [3.984, 9.902, 10.577], [5.748, 2.313, 6.745], [8.986, 0.773, 10.574], [3.167, 3.431, 18.501], [5.952, 2.377, 19.814], [7.614, 2.301, 23.491], [6.45, 7.716, 17.827], [7.454, 5.896, 17.954], [4.904, 4.104, 19.337], [5.055, 7.66, 19.348], [5.944, 9.397, 19.902], [5.111, 2.462, 16.026], [2.364, 5.805, 23.484], [7.976, 9.131, 17.196], [10.055, 2.303, 23.434], [3.604, 8.587, 18.436], [7.616, 5.799, 23.486], [2.357, 9.304, 23.488], [10.009, 7.556, 21.477], [8.76, 7.552, 23.063], [-0.004, 9.609, 15.137], [6.173, 9.3, 21.963], [3.689, 5.835, 19.432], [8.761, 0.55, 23.066], [0.754, 5.612, 19.793], [7.286, 4.047, 21.674], [7.353, 9.635, 15.208], [8.69, 1.972, 19.332], [3.507, 0.552, 23.064], [4.759, 0.55, 21.479], [7.288, 0.548, 21.677], [2.176, 5.384, 18.251], [4.76, 7.55, 21.477], [3.507, 7.553, 23.06], [3.51, 4.052, 23.065], [10.163, 0.46, 19.144], [5.921, 4.447, 17.65], [2.16, 8.987, 16.285], [0.924, 5.805, 21.957], [7.496, 5.754, 13.748], [6.156, 5.822, 19.76], [6.174, 5.799, 21.962], [7.287, 7.552, 21.675], [4.759, 4.051, 21.48], [10.011, 0.552, 21.478], [0.522, 9.251, 19.807], [10.056, 5.804, 23.431], [9.365, 3.682, 15.704], [3.142, 6.47, 16.851], [0.761, 2.309, 19.773], [2.037, 7.556, 21.669], [2.038, 0.555, 21.672], [1.266, 7.317, 18.115], [6.172, 2.298, 21.964], [6.364, 1.126, 15.607], [0.921, 9.305, 21.958], [8.734, 4.268, 17.581], [6.944, 0.655, 19.381], [10.051, 9.305, 23.433], [0.924, 2.304, 21.96], [2.362, 2.304, 23.489], [1.193, 0.968, 17.606], [6.587, 0.264, 17.457], [8.424, 9.708, 19.228], [8.778, 5.768, 19.556], [4.798, 9.3, 23.431], [8.76, 4.049, 23.061], [4.804, 2.3, 23.437], [4.806, 5.804, 23.437], [7.609, 9.301, 23.496], [2.038, 4.054, 21.674], [9.02, 7.466, 17.621], [9.725, 3.916, 19.309], [10.01, 4.05, 21.475], [10.145, 7.403, 19.337], [1.138, 1.72, 13.202], [5.155, 0.433, 12.74], [0.236, 0.567, 16.096], [7.563, 4.979, 11.568], [10.292, 9.201, 11.464], [2.721, 10.028, 13.164], [1.713, 2.484, 18.255], [9.434, 0.059, 17.219], [6.108, 4.114, 14.126], [4.994, 0.501, 11.375], [6.002, 1.416, 13.453], [7.202, 5.534, 15.812], [6.199, 3.933, 15.952], [8.225, 6.148, 10.419], [4.407, 10.233, 13.613], [9.118, 4.665, 14.056], [1.35, 3.076, 13.209], [1.845, 0.82, 13.947], [0.722, 6.953, 15.036], [1.662, 6.67, 13.542]]}, "run_times": ["melt and quench of 2 cells with the learned potential PET-MAD, 64 runs (164 atoms): 2,180 to 7,327 s each on 4 vCPUs (AMD EPYC, Intel Xeon).", "r²SCAN relaxation, 128 runs (164 atoms): 112 to 1,046 s each on 16 vCPUs (AMD EPYC, Intel Xeon).", "HSE06 single point, 4 runs (164 atoms): 366 to 703 s each on 16 vCPUs (AMD EPYC)."]}